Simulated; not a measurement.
{"formula": "Dy2AuAl6Si4", "space_group": "R-3m", "property": "relaxed structure and formation energy", "method": {"name": "r²SCAN", "program": "our DFT code", "known_error": "On compounds of trivalent lanthanides with 4f in the core in our tests, it missed measured volumes by 1.5% and five formation enthalpies by 0.1 eV per atom on average. Its competing phases and elements may have used one too. Put on one zero, their energies agreed within 0.13 meV per atom in nine of ten, but about one magnetic run in fifty ended in another state."}, "notes": ["A learned potential took the relaxation's first steps, and DFT finished it. No distortion of lower symmetry was looked for, except any that an order of spins or orbitals brings, so the crystal may be unstable against one.", "The values with spin–orbit coupling rest on a further run, with no atom moved. All the others leave it out. The coupling's change in the states at the Fermi level is from a coarse mesh of k-points, which in our tests left it up to 0.06 per eV per atom off.", "The hull is built from a list of measured and predicted phases of these elements, in the same method. Most of those were relaxed by a learned potential and then loosely by DFT, which in a few left the potential's cell as it was.", "The states at the Fermi level are averaged over about 0.1 eV.", "A label such as Al1 counts that element's sites, in the structure's order.", "Our list of phases has no other structure of this formula, so none was compared.", "Dy is calculated as trivalent, with its 4f electrons held in the core, so their moment and levels are left out. Its PAW file is pslibrary's, regenerated with an added f projector that was set by agreement with VASP.", "Holding 4f in the core leaves false steps in formation energy from one lanthanide to the next. The energy above the hull mostly cancels these steps. A frozen 4f shell overstates the lanthanides' contraction. In our r²SCAN tests against measured cells, insulators' volumes were typically 2% too large with Pr or Nd and 1 to 2% too small with Dy to Tm, against 0.5% too large with Y, La or Lu.", "Its values with spin–orbit coupling are our DFT code's without it, plus the changes that VASP finds in r²SCAN, since our DFT code can't add it with our PAW files that hold 4f electrons in the core."], "structure": {"cell": {"a": 4.179, "c": 50.357}, "sites": [["Dy", "6c", 0, 0, 0.4343], ["Au", "3a", 0, 0, 0], ["Al", "6c", 0, 0, 0.0516], ["Al", "6c", 0, 0, 0.1852], ["Al", "6c", 0, 0, 0.317], ["Si", "6c", 0, 0, 0.1352], ["Si", "6c", 0, 0, 0.2661]], "relaxed_in": "r²SCAN", "before_relaxation": {"source": "a measured one from the Crystallography Open Database", "space_group": "R-3m", "cell": {"a": 4.19, "c": 50.288}, "sites": [["Dy", "6c", 0, 0, 0.4343], ["Au", "3a", 0, 0, 0], ["Al", "6c", 0, 0, 0.0517], ["Al", "6c", 0, 0, 0.1854], ["Al", "6c", 0, 0, 0.3172], ["Si", "6c", 0, 0, 0.135], ["Si", "6c", 0, 0, 0.2658]]}}, "values": {"formation_energy_eV_per_atom": -0.442, "energy_above_hull_meV_per_atom": 0, "band_gap_eV": 0.0, "states_at_fermi_level_per_eV_per_atom": 0.21, "unenhanced_sommerfeld_coefficient_mJ_per_K2_per_mol_of_atoms": 0.5, "density_g_per_cm3": 5.21, "volume_Å3_per_atom": 19.53, "magnetic_order_without_4f_moments": "none", "formation_energy_with_spin_orbit_eV_per_atom": -0.441, "band_gap_with_spin_orbit_eV": 0.0, "states_at_fermi_level_with_spin_orbit_per_eV_per_atom": 0.22, "dimensions_of_bonding": 3, "is_polar": false, "nearest_neighbours_Å": {"Al–Si": 2.5, "Au–Al": 2.55, "Dy–Si": 2.95}, "neighbours": {"Dy": "6 Si (3 at 2.95 and 3 at 2.96 Å) and 6 Al (3 at 3.38 and 3 at 3.47 Å)", "Au": "8 Al (6 at 2.55 and 2 at 2.60 Å) [cube]", "Al1": "3 Si at 2.54 Å, 1 Au at 2.60 Å, 3 Al at 3.00 Å and 3 Dy at 3.47 Å", "Al2": "4 Si (3 at 2.50 and 1 at 2.52 Å), 3 Al at 3.05 Å and 3 Dy at 3.38 Å", "Al3": "3 Au at 2.55 Å, 1 Si at 2.56 Å and 6 Al (3 at 2.92 and 3 at 3.00 Å)", "Si1": "4 Al (3 at 2.50 and 1 at 2.52 Å) and 3 Dy at 2.96 Å", "Si2": "4 Al (3 at 2.54 and 1 at 2.56 Å) and 3 Dy at 2.95 Å"}, "shortest_distances_of_other_pairs_Å": {"Si–Si": 3.98}, "lowest_mixture_of_other_formulas": [{"formula": "DyAuAl4Si2", "space_group": "R-3m", "share_of_atoms": 0.615, "formation_energy_eV_per_atom": -0.454, "structure_is_by_analogy": true}, {"formula": "DyAl2Si2", "space_group": "P-3m1", "share_of_atoms": 0.385, "formation_energy_eV_per_atom": -0.418, "structure_is_from": "the Materials Project"}], "energy_above_that_mixture_meV_per_atom": -1}, "measured": ["Measured at an unlisted temperature: a = 4.190 Å and c = 50.288 Å (Latturner et al., Inorganic Chemistry, 2003; COD 4312600). The relaxed volume is 0.4% smaller. In the measured cell, the relaxed fractional coordinates put every atom within 0.02 Å of its measured place.", "Measured: volume 19.61 Å³/atom (293 K, diffraction)."], "notes_on_the_results": {"notes": ["The formation energy is relative to hcp Dy (taken without spin, though weak 5d moments would lower it by about 20 meV per atom), fcc Au, fcc Al and diamond Si.", "No lower state came from starting with parallel or opposed spins."]}, "run_times": {"relaxation_and_ground_state": ["Our DFT code, r²SCAN single point, 8 runs (13 atoms): from 8 s (49 k-points, spin-polarised) to 25 s (169 k-points, spin-polarised, light settings) on 4 vCPUs, summing to 1.9 min.", "Our DFT code, r²SCAN single point, 4 runs (26 atoms, spin-polarised, light settings): from 9 s to 19 s (both of those: 100 k-points) on 16 vCPUs (AMD EPYC), summing to 62 s.", "Our DFT code, r²SCAN relaxation, 2 runs (13 atoms): 10 s (361 k-points, 4 steps) and 11 s (196 k-points, 6 steps) on 16 vCPUs (AMD EPYC).", "Our DFT code, r²SCAN single point with band energies (13 atoms, 200 k-points, bands at 111 k-points): 9 s on 16 vCPUs (AMD EPYC)."]}}